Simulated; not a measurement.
{"formula": "Cs2FeO4", "space_group": "Pnma", "property": "infrared spectrum", "method": {"name": "r²SCAN+U (U = 2.5 eV on Fe), from the harmonic vibrations at Γ and the Born charges, with those charges from Berry phases, and with the electronic permittivity in HSE06", "program": "dft", "known_error": "In our tests of r²SCAN on 200 measured infrared and Raman lines of 41 crystals, half of the frequencies were within 1.6% and nine in ten within 7%, soft ones worst, but no intensity was compared with a measurement; none of those tests was on a magnet."}, "notes": ["In our tests HSE06's electronic permittivity was 5% below the measured one in MnO, and 7 to 25% below PBEsol+U's in four oxides.", "By symmetry, the optical modes are 13Ag + 8B1g + 13B2g + 8B3g, seen in Raman spectra alone; 12B1u + 7B2u + 12B3u, seen in infrared spectra alone; and 8Au, seen in neither.", "Only a few kinds of bond are examined in naming a mode's motion, so it may also stretch others.", "The lines are at their harmonic, transverse frequencies. Stability away from Γ wasn't calculated. Intensities are areas, averaged over directions and for a mole of the formula as it's written. A relative one has the largest as 100, and is null where symmetry forbids the line. Brackets give the direction of the field that is absorbed. Only the main shares of the kinetic energy are given.", "The remaining notes are on the crystal's structure and ground state.", "In our tests on oxides, the gap in r²SCAN with a U missed measured ones by 0.5 eV on average, and was about as often too wide as too narrow.", "r²SCAN+U can choose the wrong magnetic order, or give one to a crystal that really has none."], "caution": "Some of these results are doubtful; see the notes after them.", "values": {"infrared_active_lines": 31, "strongest_line_cm-1": 844, "its_intensity_km_per_mol": 611, "total_intensity_km_per_mol": 2147, "highest_polar_longitudinal_frequency_cm-1": 892, "lines": [{"frequency_cm-1": 34, "symmetry": "Ag", "relative_intensity": null, "raman_active": true, "kinetic_energy": "Cs 74%, O 18%"}, {"frequency_cm-1": 39, "symmetry": "B1u (∥ c)", "relative_intensity": 0, "raman_active": false, "kinetic_energy": "Cs 82%"}, {"frequency_cm-1": 45, "symmetry": "Au", "relative_intensity": null, "raman_active": false, "kinetic_energy": "Cs 69%, O 17%"}, {"frequency_cm-1": 47, "symmetry": "B3g", "relative_intensity": null, "raman_active": true, "kinetic_energy": "Cs 83%"}, {"frequency_cm-1": 47, "symmetry": "B1g", "relative_intensity": null, "raman_active": true, "kinetic_energy": "Cs 77%"}, {"frequency_cm-1": 50, "symmetry": "B2g", "relative_intensity": null, "raman_active": true, "kinetic_energy": "Cs 94%"}, {"frequency_cm-1": 52, "symmetry": "Ag", "relative_intensity": null, "raman_active": true, "kinetic_energy": "Cs 100%"}, {"frequency_cm-1": 53, "symmetry": "Au", "relative_intensity": null, "raman_active": false, "kinetic_energy": "Cs 93%"}, {"frequency_cm-1": 53, "symmetry": "B3u (∥ a)", "relative_intensity": 0, "raman_active": false, "kinetic_energy": "Cs 98%"}, {"frequency_cm-1": 54, "symmetry": "Ag", "relative_intensity": null, "raman_active": true, "kinetic_energy": "Cs 72%"}, {"frequency_cm-1": 54, "symmetry": "B1g", "relative_intensity": null, "raman_active": true, "kinetic_energy": "Cs 86%"}, {"frequency_cm-1": 56, "symmetry": "B2g", "relative_intensity": null, "raman_active": true, "kinetic_energy": "Cs 95%"}, {"frequency_cm-1": 59, "symmetry": "B3g", "relative_intensity": null, "raman_active": true, "kinetic_energy": "Cs 88%"}, {"frequency_cm-1": 61, "symmetry": "Ag", "relative_intensity": null, "raman_active": true, "kinetic_energy": "Cs 93%"}, {"frequency_cm-1": 64, "symmetry": "B1u (∥ c)", "relative_intensity": 0, "raman_active": false, "kinetic_energy": "Cs 90%"}, {"frequency_cm-1": 64, "symmetry": "B3u (∥ a)", "relative_intensity": 0, "raman_active": false, "kinetic_energy": "Cs 98%"}, {"frequency_cm-1": 66, "symmetry": "B3u (∥ a)", "relative_intensity": 0, "raman_active": false, "kinetic_energy": "Cs 90%"}, {"frequency_cm-1": 68, "symmetry": "B2g", "relative_intensity": null, "raman_active": true, "kinetic_energy": "Cs 81%"}, {"frequency_cm-1": 68, "symmetry": "B2u (∥ b)", "relative_intensity": 0, "raman_active": false, "kinetic_energy": "Cs 98%"}, {"frequency_cm-1": 79, "symmetry": "B2g", "relative_intensity": null, "raman_active": true, "kinetic_energy": "Cs 86%"}, {"frequency_cm-1": 80, "symmetry": "B2u (∥ b)", "relative_intensity": 9, "raman_active": false, "kinetic_energy": "O 64%, Cs 19%, Fe 17%"}, {"frequency_cm-1": 82, "symmetry": "B1u (∥ c)", "relative_intensity": 0, "raman_active": false, "kinetic_energy": "Cs 83%"}, {"frequency_cm-1": 82, "symmetry": "Au", "relative_intensity": null, "raman_active": false, "kinetic_energy": "O 56%, Cs 25%, Fe 19%"}, {"frequency_cm-1": 86, "symmetry": "B3g", "relative_intensity": null, "raman_active": true, "kinetic_energy": "O 66%, Fe 24%"}, {"frequency_cm-1": 89, "symmetry": "B1g", "relative_intensity": null, "raman_active": true, "kinetic_energy": "O 59%, Cs 23%, Fe 18%"}, {"frequency_cm-1": 93, "symmetry": "Ag", "relative_intensity": null, "raman_active": true, "kinetic_energy": "O 48%, Fe 38%", "motion": "shifts FeO₄ groups"}, {"frequency_cm-1": 94, "symmetry": "B1u (∥ c)", "relative_intensity": 13, "raman_active": false, "kinetic_energy": "O 36%, Cs 36%, Fe 28%", "motion": "shifts FeO₄ groups"}, {"frequency_cm-1": 97, "symmetry": "B2g", "relative_intensity": null, "raman_active": true, "kinetic_energy": "O 62%, Fe 28%", "motion": "shifts FeO₄ groups"}, {"frequency_cm-1": 100, "symmetry": "B1u (∥ c)", "relative_intensity": 0, "raman_active": false, "kinetic_energy": "O 64%, Cs 22%"}, {"frequency_cm-1": 103, "symmetry": "Ag", "relative_intensity": null, "raman_active": true, "kinetic_energy": "O 41%, Fe 31%, Cs 27%", "motion": "shifts FeO₄ groups"}, {"frequency_cm-1": 103, "symmetry": "B3u (∥ a)", "relative_intensity": 12, "raman_active": false, "kinetic_energy": "O 45%, Fe 28%, Cs 27%", "motion": "shifts FeO₄ groups"}, {"frequency_cm-1": 104, "symmetry": "Au", "relative_intensity": null, "raman_active": false, "kinetic_energy": "O 92%", "motion": "turns FeO₄ groups"}, {"frequency_cm-1": 105, "symmetry": "B2u (∥ b)", "relative_intensity": 0, "raman_active": false, "kinetic_energy": "O 98%", "motion": "turns FeO₄ groups"}, {"frequency_cm-1": 106, "symmetry": "B2g", "relative_intensity": null, "raman_active": true, "kinetic_energy": "O 46%, Fe 41%", "motion": "shifts FeO₄ groups"}, {"frequency_cm-1": 107, "symmetry": "B3u (∥ a)", "relative_intensity": 0, "raman_active": false, "kinetic_energy": "O 72%, Fe 22%"}, {"frequency_cm-1": 108, "symmetry": "B3g", "relative_intensity": null, "raman_active": true, "kinetic_energy": "O 82%", "motion": "turns FeO₄ groups"}, {"frequency_cm-1": 113, "symmetry": "B2u (∥ b)", "relative_intensity": 8, "raman_active": false, "kinetic_energy": "O 76%", "motion": "turns FeO₄ groups"}, {"frequency_cm-1": 113, "symmetry": "B3g", "relative_intensity": null, "raman_active": true, "kinetic_energy": "O 89%", "motion": "turns FeO₄ groups"}, {"frequency_cm-1": 114, "symmetry": "B1g", "relative_intensity": null, "raman_active": true, "kinetic_energy": "O 95%", "motion": "turns FeO₄ groups"}, {"frequency_cm-1": 115, "symmetry": "B1g", "relative_intensity": null, "raman_active": true, "kinetic_energy": "O 81%", "motion": "turns FeO₄ groups"}, {"frequency_cm-1": 115, "symmetry": "B1u (∥ c)", "relative_intensity": 2, "raman_active": false, "kinetic_energy": "O 67%, Cs 19%"}, {"frequency_cm-1": 116, "symmetry": "Ag", "relative_intensity": null, "raman_active": true, "kinetic_energy": "O 79%, Cs 18%", "motion": "turns FeO₄ groups"}, {"frequency_cm-1": 118, "symmetry": "Au", "relative_intensity": null, "raman_active": false, "kinetic_energy": "O 85%", "motion": "turns FeO₄ groups"}, {"frequency_cm-1": 121, "symmetry": "B2g", "relative_intensity": null, "raman_active": true, "kinetic_energy": "O 68%, Cs 19%"}, {"frequency_cm-1": 121, "symmetry": "B3u (∥ a)", "relative_intensity": 2, "raman_active": false, "kinetic_energy": "O 62%, Fe 26%"}, {"frequency_cm-1": 321, "symmetry": "Ag", "relative_intensity": null, "raman_active": true, "kinetic_energy": "O 100%", "motion": "bends FeO₄ groups"}, {"frequency_cm-1": 323, "symmetry": "B3u (∥ a)", "relative_intensity": 0, "raman_active": false, "kinetic_energy": "O 100%", "motion": "bends FeO₄ groups"}, {"frequency_cm-1": 324, "symmetry": "B2g", "relative_intensity": null, "raman_active": true, "kinetic_energy": "O 100%", "motion": "bends FeO₄ groups"}, {"frequency_cm-1": 325, "symmetry": "B2u (∥ b)", "relative_intensity": 0, "raman_active": false, "kinetic_energy": "O 100%", "motion": "bends FeO₄ groups"}, {"frequency_cm-1": 325, "symmetry": "Au", "relative_intensity": null, "raman_active": false, "kinetic_energy": "O 100%", "motion": "bends FeO₄ groups"}, {"frequency_cm-1": 326, "symmetry": "B1u (∥ c)", "relative_intensity": 1, "raman_active": false, "kinetic_energy": "O 93%", "motion": "bends FeO₄ groups"}, {"frequency_cm-1": 328, "symmetry": "B1g", "relative_intensity": null, "raman_active": true, "kinetic_energy": "O 100%", "motion": "bends FeO₄ groups"}, {"frequency_cm-1": 328, "symmetry": "B3g", "relative_intensity": null, "raman_active": true, "kinetic_energy": "O 100%", "motion": "bends FeO₄ groups"}, {"frequency_cm-1": 335, "symmetry": "B1u (∥ c)", "relative_intensity": 5, "raman_active": false, "kinetic_energy": "O 77%, Fe 23%", "motion": "bends FeO₄ groups"}, {"frequency_cm-1": 336, "symmetry": "Ag", "relative_intensity": null, "raman_active": true, "kinetic_energy": "O 73%, Fe 27%", "motion": "bends FeO₄ groups"}, {"frequency_cm-1": 336, "symmetry": "B2u (∥ b)", "relative_intensity": 7, "raman_active": false, "kinetic_energy": "O 72%, Fe 28%", "motion": "bends FeO₄ groups"}, {"frequency_cm-1": 336, "symmetry": "Au", "relative_intensity": null, "raman_active": false, "kinetic_energy": "O 72%, Fe 28%", "motion": "bends FeO₄ groups"}, {"frequency_cm-1": 338, "symmetry": "B2g", "relative_intensity": null, "raman_active": true, "kinetic_energy": "O 75%, Fe 24%", "motion": "bends FeO₄ groups"}, {"frequency_cm-1": 340, "symmetry": "B3u (∥ a)", "relative_intensity": 1, "raman_active": false, "kinetic_energy": "O 76%, Fe 24%", "motion": "bends FeO₄ groups"}, {"frequency_cm-1": 340, "symmetry": "B1g", "relative_intensity": null, "raman_active": true, "kinetic_energy": "O 73%, Fe 26%", "motion": "bends FeO₄ groups"}, {"frequency_cm-1": 340, "symmetry": "B3g", "relative_intensity": null, "raman_active": true, "kinetic_energy": "O 73%, Fe 26%", "motion": "bends FeO₄ groups"}, {"frequency_cm-1": 345, "symmetry": "B3u (∥ a)", "relative_intensity": 8, "raman_active": false, "kinetic_energy": "O 75%, Fe 24%", "motion": "bends FeO₄ groups"}, {"frequency_cm-1": 347, "symmetry": "B1u (∥ c)", "relative_intensity": 0, "raman_active": false, "kinetic_energy": "O 78%, Fe 22%", "motion": "bends FeO₄ groups"}, {"frequency_cm-1": 350, "symmetry": "Ag", "relative_intensity": null, "raman_active": true, "kinetic_energy": "O 77%, Fe 23%", "motion": "bends FeO₄ groups"}, {"frequency_cm-1": 356, "symmetry": "B2g", "relative_intensity": null, "raman_active": true, "kinetic_energy": "O 79%, Fe 21%", "motion": "bends FeO₄ groups"}, {"frequency_cm-1": 834, "symmetry": "Ag", "relative_intensity": null, "raman_active": true, "kinetic_energy": "O 83%, Fe 17%", "motion": "stretches Fe–O"}, {"frequency_cm-1": 835, "symmetry": "B1u (∥ c)", "relative_intensity": 16, "raman_active": false, "kinetic_energy": "O 94%", "motion": "stretches Fe–O"}, {"frequency_cm-1": 836, "symmetry": "B2g", "relative_intensity": null, "raman_active": true, "kinetic_energy": "O 96%", "motion": "stretches Fe–O"}, {"frequency_cm-1": 837, "symmetry": "B3u (∥ a)", "relative_intensity": 3, "raman_active": false, "kinetic_energy": "O 99%", "motion": "stretches Fe–O symmetrically"}, {"frequency_cm-1": 840, "symmetry": "Ag", "relative_intensity": null, "raman_active": true, "kinetic_energy": "O 89%", "motion": "stretches Fe–O"}, {"frequency_cm-1": 844, "symmetry": "B2u (∥ b)", "relative_intensity": 100, "raman_active": false, "kinetic_energy": "O 72%, Fe 28%", "motion": "stretches Fe–O antisymmetrically"}, {"frequency_cm-1": 844, "symmetry": "B1g", "relative_intensity": null, "raman_active": true, "kinetic_energy": "O 72%, Fe 28%", "motion": "stretches Fe–O antisymmetrically"}, {"frequency_cm-1": 844, "symmetry": "Au", "relative_intensity": null, "raman_active": false, "kinetic_energy": "O 72%, Fe 28%", "motion": "stretches Fe–O antisymmetrically"}, {"frequency_cm-1": 845, "symmetry": "B1u (∥ c)", "relative_intensity": 72, "raman_active": false, "kinetic_energy": "O 77%, Fe 23%", "motion": "stretches Fe–O antisymmetrically"}, {"frequency_cm-1": 846, "symmetry": "B3g", "relative_intensity": null, "raman_active": true, "kinetic_energy": "O 72%, Fe 28%", "motion": "stretches Fe–O antisymmetrically"}, {"frequency_cm-1": 846, "symmetry": "B2g", "relative_intensity": null, "raman_active": true, "kinetic_energy": "O 75%, Fe 25%", "motion": "stretches Fe–O antisymmetrically"}, {"frequency_cm-1": 854, "symmetry": "B3u (∥ a)", "relative_intensity": 86, "raman_active": false, "kinetic_energy": "O 73%, Fe 27%", "motion": "stretches Fe–O antisymmetrically"}, {"frequency_cm-1": 864, "symmetry": "Ag", "relative_intensity": null, "raman_active": true, "kinetic_energy": "O 71%, Fe 29%", "motion": "stretches Fe–O antisymmetrically"}, {"frequency_cm-1": 864, "symmetry": "B1u (∥ c)", "relative_intensity": 0, "raman_active": false, "kinetic_energy": "O 72%, Fe 28%", "motion": "stretches Fe–O antisymmetrically"}, {"frequency_cm-1": 877, "symmetry": "B2g", "relative_intensity": null, "raman_active": true, "kinetic_energy": "O 71%, Fe 29%", "motion": "stretches Fe–O antisymmetrically"}, {"frequency_cm-1": 879, "symmetry": "B3u (∥ a)", "relative_intensity": 0, "raman_active": false, "kinetic_energy": "O 73%, Fe 27%", "motion": "stretches Fe–O antisymmetrically"}]}, "structure": {"cell": {"a": 8.429, "b": 6.274, "c": 11.113}, "sites": [["Cs", "4c", 0.0152, 0.25, 0.1939], ["Cs", "4c", 0.3338, 0.25, 0.9087], ["Fe", "4c", 0.2625, 0.25, 0.5811], ["O", "4c", 0.2038, 0.25, 0.4397], ["O", "4c", 0.4564, 0.25, 0.5891], ["O", "8d", 0.1916, 0.036, 0.6473]], "relaxed_in": "r²SCAN+U (U = 2.5 eV on Fe)", "starting_structure": "a calculated one from the Materials Project"}, "ground_state": {"method": "r²SCAN+U", "program": "dft", "energy_above_hull_meV_per_atom": 45, "magnetic_order": "ferromagnetic", "kind_of_order_is_decided_in_this_method": false}, "notes_on_the_results": {"notes": ["The second strongest line, at 854 cm⁻¹, is 86% as strong as the strongest, so a small error could make them change places.", "The Born charges, as means over directions and each element's atoms, are 1.41 for Cs, 2.58 for Fe and −1.35 for O. A line's dipole needn't follow from the mean Born charges, since their principal values run from −2.40 to −0.73 for O.", "The remaining notes are on the crystal's structure and ground state.", "The magnetic order is undecided, since the lowest states are too close to rank with confidence.", "The gap depends on the order: in r²SCAN+U and on the same k-points, another state, with opposed spins and no net moment, has a gap that is 0.14 eV wider."]}, "run_times": {"this_property": ["r²SCAN+U finite-difference Γ-point phonons with their ground state (28 atoms, 36 k-points, spin-polarised): 6.5 min on 16 vCPUs (AMD EPYC).", "r²SCAN+U single point with Berry-phase polarisation, 12 runs (28 atoms, 60 k-points, spin-polarised): 78 s to 5.1 min each on 4 vCPUs, summing to 38 min.", "r²SCAN+U single point with Berry-phase polarisation, 15 runs (28 atoms, 60 k-points, spin-polarised): 30 to 70 s each on 16 vCPUs, summing to 12 min.", "HSE06 single point (28 atoms, 12 k-points, spin-polarised): 5.1 min on 16 vCPUs (Intel Xeon 6975P-C).", "HSE06 DFPT permittivity and Born charges with their ground state (28 atoms, 12 k-points, further k-points of its own for the field's response, spin-polarised): 7.7 min on 32 vCPUs (AMD EPYC).", "Together these used 13 vCPU-hours."]}}